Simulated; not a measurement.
{"material": "amorphous SiO₂/largely crystalline HfO₂ with an oxide layer of 75% Ge and 25% Ti", "family": "dipole layers between amorphous silica and largely crystalline hafnia", "design": {"dopant": "Ge", "codopant": "Ti", "share": 25}, "added_cations_1e14_per_cm2": {"Ge": 5.44, "Ti": 1.81}, "method": "Learned potentials made this structure. NEP89 quenched the two films, and PET-MAD relaxed them, and then, with every mass set to 25 u, melted the middle of the stack at 5000 K, held it at 3200 K for 4.5 ps, cooled it to 1400 K in 9 ps and then to 100 K, and relaxed it. r²SCAN at 500 eV (PAW, Γ point, dipole correction) then relaxed it for up to 12 steps, towards 0.12 eV/Å. Atoms tagged 0 stayed where the potentials put them, and those tagged 2 moved as one body. The undoped stacks' and crystalline oxides' values were calculated beforehand in the DFT code, with the same PAW files. A threshold shift is the vacuum step of a blank, which is the same stack with a layer of HfO₂, less this stack's.", "check_against_measurements": "This method missed its check: for six elements, differences between mean shifts were 0.32 V off, where 0.25 was allowed and predicting no change gives 0.44. That supports a large change's direction, and not its size. The other quantities are unchecked. No measured shift was compared for Ge. Measured with Ti alone, in other stacks: about +0.25 V for 1 nm of its oxide (Maeng et al., Applied Physics Letters 96, 082905, 2010).", "limits": "There is no silicon channel, gate metal or fixed charge, and the layer was put at the interface by hand. The potentials have no explicit long-range electrostatics. PET-MAD's energies favour large dipoles more than r²SCAN's do, so it probably exaggerates differences between layers. The slab's free faces can set its gap. The melt's height is fixed by an assumed volume for each oxide, which the added thickness mostly repeats.", "note": "This is one small glass. Its step scatters from glass to glass by 0.6 to 1.2 V, depending on the layer, so only the mean of many is a prediction. A state's shares are as the DFT code divides it among the atoms, and another division would give other shares.", "zero_of_the_shifts": "The blank only adds HfO₂ to HfO₂, which should shift nothing, yet its vacuum step lies 0.26 ± 0.05 V from that of the stack with no layer, for an unknown cause. So the zero of these shifts is unsure by about that much, and those from the blank were mostly more negative than the measured ones. This layer's mean shift is negative from the blank and positive from the stack with no layer, so the calculation doesn't show which way it moves a threshold.", "threshold_shift_of_all_cells_V": {"mean": -0.03, "standard_error": 0.064, "cells": 124, "mean_from_the_stack_with_no_layer": 0.237}, "r2SCAN": {"vacuum_step_hafnia_less_silica_eV": -1.491, "slab_gap_eV": 3.048, "highest_filled_state_shares": {"O": 0.96, "Si": 0.0, "Hf": 0.04, "Ti": 0.0, "Ge": 0.0}, "lowest_empty_state_shares": {"O": 0.18, "Si": 0.0, "Hf": 0.04, "Ti": 0.77, "Ge": 0.01}, "threshold_shift_V": 0.215, "largest_force_left_eV_per_angstrom": 0.106, "dopants": {"Ge": {"effective_coordination_number": 3.98, "oxygen_bond_angstrom": 1.743, "share_of_its_oxygens_on_Si": 0.33, "share_of_its_oxygens_on_Hf": 0.48}, "Ti": {"effective_coordination_number": 4.12, "oxygen_bond_angstrom": 1.846, "share_of_its_oxygens_on_Si": 0.22, "share_of_its_oxygens_on_Hf": 0.67}}, "Si_O_Si_bridges": 42, "oxygens_on_one_Si": 12, "O_O_bonds": 0}, "structure_from_the_learned_potentials": {"cell_angstrom": [10.5, 10.5, 29.0], "elements": "O O O O O O Si O Si Si Si O O O O O Si Si Si O O O O O O Si Si Si O O O Si O O O O Si O O O O Si O O O O Si Si O O Si Si O O Si O O O O O Si Si Si Si O O O Si O O O Si O O Hf O O Hf Hf Hf O O O Hf O O O O Hf O O O Hf O O Hf O O O O Hf O Hf O O Hf O O O O O O Hf Hf Hf O Hf Hf O O O Hf Hf O Hf O O O Hf O Hf O O O O O O O O Hf Hf O O Hf O O O O O O Ti O Ge O O O Ge Ge O Ge Ge O Ge Ti O O O O", "tags": "010001100100101110101101100111011110100001101111011100001100000110101010222211121121122122122121222111221222211122111111122211121211212121222211111111111111111111111111", "positions_angstrom": [[2.609, 7.785, 8.217], [5.38, 5.334, 12.085], [5.663, 5.964, 8.434], [4.306, 8.141, 6.269], [8.296, 1.01, 6.106], [5.63, 7.924, 10.732], [9.099, 4.391, 11.588], [8.242, 5.737, 7.429], [5.286, 4.387, 8.368], [3.558, 3.877, 14.494], [10.488, 8.053, 6.383], [6.395, 3.799, 7.359], [3.572, 2.229, 10.822], [2.153, 3.563, 5.649], [5.39, 3.821, 9.855], [1.364, 9.878, 9.177], [2.418, 2.946, 11.696], [8.825, 5.439, 5.943], [1.281, 8.271, 8.998], [3.838, 4.085, 7.706], [5.56, 0.618, 10.529], [4.691, 4.962, 14.943], [0.274, 1.742, 5.939], [7.554, 4.302, 11.176], [9.851, 1.014, 15.056], [6.728, 1.001, 6.436], [0.624, 3.317, 6.183], [2.521, 0.298, 12.985], [7.818, 7.022, 9.66], [9.773, 10.371, 10.734], [6.477, 1.127, 8.064], [6.006, 0.033, 9.129], [3.088, 3.812, 12.925], [7.271, 9.595, 9.474], [5.749, 2.681, 12.182], [6.797, 8.0, 7.453], [0.607, 3.446, 9.431], [1.538, 8.068, 5.865], [9.853, 0.628, 8.133], [2.889, 5.972, 6.194], [6.051, 10.086, 6.012], [1.913, 7.838, 11.856], [0.779, 1.865, 9.73], [4.785, 4.361, 5.289], [4.127, 0.564, 12.729], [1.712, 3.939, 10.595], [4.783, 1.503, 11.594], [0.164, 0.41, 9.493], [9.567, 6.902, 5.645], [9.312, 3.361, 12.859], [9.01, 9.823, 12.063], [7.165, 8.293, 10.417], [9.976, 4.324, 5.613], [4.895, 9.647, 8.334], [7.15, 6.618, 8.246], [6.222, 2.207, 5.452], [1.225, 6.986, 13.051], [1.046, 7.689, 10.484], [7.487, 4.775, 5.18], [0.604, 3.731, 7.738], [3.409, 4.463, 6.172], [5.507, 8.925, 7.015], [6.265, 3.812, 5.738], [6.006, 4.054, 11.333], [3.24, 7.008, 11.517], [0.049, 7.833, 8.035], [9.429, 5.598, 18.34], [2.859, 7.511, 6.634], [9.964, 8.864, 12.954], [9.984, 9.557, 6.034], [8.364, 0.588, 12.838], [9.77, 0.587, 6.526], [8.896, 3.632, 21.806], [1.903, 8.883, 21.813], [7.146, 10.297, 22.291], [3.646, 1.237, 23.82], [0.345, 4.911, 20.229], [9.388, 5.549, 16.268], [1.857, 9.201, 19.595], [5.398, 2.384, 23.394], [3.071, 7.515, 19.521], [5.316, 3.736, 17.511], [3.651, 8.928, 23.771], [9.026, 4.022, 19.67], [3.482, 4.769, 20.23], [1.899, 6.161, 22.003], [7.149, 6.488, 23.815], [5.16, 7.823, 13.458], [7.148, 5.047, 22.29], [1.898, 3.633, 21.809], [7.405, 2.238, 15.247], [5.401, 3.63, 21.807], [3.647, 10.296, 22.295], [7.279, 0.071, 20.217], [8.898, 8.881, 21.809], [5.254, 4.013, 19.592], [0.149, 6.487, 23.818], [5.396, 0.91, 22.006], [7.148, 1.238, 23.816], [9.31, 6.572, 14.635], [6.339, 9.589, 16.828], [7.461, 0.511, 17.746], [8.897, 2.384, 23.391], [3.649, 3.679, 23.765], [0.792, 6.673, 16.917], [1.9, 7.632, 23.395], [1.898, 0.911, 22.005], [0.147, 1.239, 23.818], [3.65, 6.486, 23.816], [5.074, 0.869, 17.395], [1.954, 1.953, 17.065], [5.673, 9.017, 18.665], [0.148, 10.298, 22.294], [3.648, 5.047, 22.289], [9.133, 0.776, 19.239], [2.26, 9.371, 17.514], [4.918, 7.616, 19.843], [3.367, 0.883, 16.091], [5.39, 6.074, 18.665], [10.251, 3.822, 16.108], [10.493, 2.404, 19.751], [5.399, 7.633, 23.391], [1.898, 2.384, 23.393], [0.147, 8.929, 23.769], [6.872, 2.382, 17.182], [0.488, 7.708, 19.453], [7.175, 4.757, 20.175], [8.898, 0.908, 22.003], [2.006, 3.191, 19.803], [5.396, 8.881, 21.807], [5.395, 0.622, 19.486], [7.489, 4.982, 16.421], [5.399, 6.159, 22.001], [3.985, 2.405, 15.063], [7.145, 8.93, 23.766], [1.722, 4.393, 18.139], [7.148, 3.681, 23.767], [9.988, 10.408, 17.7], [0.145, 3.68, 23.765], [0.148, 5.048, 22.291], [8.899, 7.633, 23.394], [8.899, 6.16, 22.004], [0.223, 10.298, 20.174], [5.639, 5.519, 16.611], [6.345, 2.348, 19.362], [8.576, 2.724, 18.221], [1.698, 1.628, 12.435], [2.173, 9.405, 12.217], [2.229, 4.33, 15.318], [2.894, 7.579, 15.366], [0.689, 6.137, 18.796], [2.338, 0.124, 14.577], [4.879, 6.976, 11.96], [9.416, 5.941, 11.966], [5.643, 7.558, 16.21], [0.288, 8.896, 15.482], [1.582, 8.196, 16.37], [9.606, 10.066, 16.033], [8.046, 9.27, 15.871], [1.4, 3.537, 16.605], [4.48, 8.16, 14.988], [9.766, 4.024, 10.126], [9.988, 7.097, 13.146], [8.719, 1.954, 13.997], [7.869, 8.704, 11.781], [3.76, 2.27, 19.63], [4.8, 9.833, 15.452], [3.675, 10.109, 20.166]]}, "structure_after_r2SCAN": {"cell_angstrom": [10.5, 10.5, 29.0], "elements": "O O O O O O Si O Si Si Si O O O O O Si Si Si O O O O O O Si Si Si O O O Si O O O O Si O O O O Si O O O O Si Si O O Si Si O O Si O O O O O Si Si Si Si O O O Si O O O Si O O Hf O O Hf Hf Hf O O O Hf O O O O Hf O O O Hf O O Hf O O O O Hf O Hf O O Hf O O O O O O Hf Hf Hf O Hf Hf O O O Hf Hf O Hf O O O Hf O Hf O O O O O O O O Hf Hf O O Hf O O O O O O Ti O Ge O O O Ge Ge O Ge Ge O Ge Ti O O O O", "tags": "010001100100101110101101100111011110100001101111011100001100000110101010222211121121122122122121222111221222211122111111122211121211212121222211111111111111111111111111", "positions_angstrom": [[2.609, 7.785, 8.217], [5.417, 5.396, 12.015], [5.663, 5.964, 8.434], [4.306, 8.141, 6.269], [8.296, 1.01, 6.106], [5.661, 7.974, 10.658], [9.167, 4.491, 11.549], [8.242, 5.737, 7.429], [5.286, 4.387, 8.368], [3.687, 4.0, 14.38], [10.488, 8.053, 6.383], [6.395, 3.799, 7.359], [3.647, 2.24, 10.767], [2.153, 3.563, 5.649], [5.456, 3.816, 9.842], [1.392, 9.909, 9.127], [2.508, 2.994, 11.63], [8.825, 5.439, 5.943], [1.286, 8.298, 8.984], [3.838, 4.085, 7.706], [5.646, 0.617, 10.539], [4.829, 5.079, 14.823], [0.274, 1.742, 5.939], [7.613, 4.382, 11.183], [10.007, 1.13, 14.885], [6.728, 1.001, 6.436], [0.624, 3.317, 6.183], [2.598, 0.371, 12.952], [7.84, 7.019, 9.651], [9.8, 10.401, 10.699], [6.477, 1.127, 8.064], [6.027, 0.024, 9.122], [3.194, 3.897, 12.82], [7.318, 9.603, 9.421], [5.817, 2.73, 12.156], [6.797, 8.0, 7.453], [0.641, 3.469, 9.411], [1.538, 8.068, 5.865], [9.853, 0.628, 8.133], [2.889, 5.972, 6.194], [6.051, 10.086, 6.012], [1.962, 7.913, 11.836], [0.788, 1.892, 9.728], [4.785, 4.361, 5.289], [4.203, 0.626, 12.709], [1.787, 3.964, 10.522], [4.863, 1.544, 11.562], [0.193, 0.434, 9.468], [9.567, 6.902, 5.645], [9.421, 3.455, 12.802], [9.024, 9.879, 12.02], [7.21, 8.316, 10.379], [9.976, 4.324, 5.613], [4.895, 9.647, 8.334], [7.15, 6.618, 8.246], [6.222, 2.207, 5.452], [1.278, 7.084, 13.047], [1.062, 7.76, 10.486], [7.487, 4.775, 5.18], [0.604, 3.731, 7.738], [3.409, 4.463, 6.172], [5.507, 8.925, 7.015], [6.265, 3.812, 5.738], [6.069, 4.104, 11.307], [3.274, 7.071, 11.471], [0.049, 7.833, 8.035], [9.563, 5.736, 18.232], [2.859, 7.511, 6.634], [10.0, 8.961, 12.918], [9.984, 9.557, 6.034], [8.371, 0.658, 12.761], [9.77, 0.587, 6.526], [9.097, 3.789, 21.682], [2.104, 9.04, 21.689], [7.348, 10.454, 22.167], [3.848, 1.394, 23.696], [0.525, 5.054, 20.101], [9.514, 5.636, 16.178], [2.085, 9.335, 19.49], [5.599, 2.541, 23.27], [3.362, 7.698, 19.473], [5.445, 3.867, 17.386], [3.853, 9.085, 23.647], [9.207, 4.155, 19.558], [3.663, 4.928, 20.098], [2.101, 6.318, 21.879], [7.35, 6.644, 23.691], [5.26, 7.909, 13.361], [7.349, 5.203, 22.166], [2.1, 3.79, 21.685], [7.51, 2.303, 15.133], [5.602, 3.787, 21.683], [3.849, 10.453, 22.171], [7.489, 0.23, 20.101], [9.099, 9.038, 21.685], [5.433, 4.171, 19.466], [0.351, 6.644, 23.694], [5.598, 1.066, 21.882], [7.35, 1.395, 23.692], [9.332, 6.694, 14.579], [6.495, 9.741, 16.693], [7.592, 0.661, 17.652], [9.098, 2.541, 23.267], [3.851, 3.836, 23.641], [0.916, 6.796, 16.789], [2.102, 7.789, 23.271], [2.1, 1.068, 21.881], [0.349, 1.396, 23.694], [3.851, 6.642, 23.692], [5.241, 1.011, 17.256], [2.116, 2.092, 16.978], [5.893, 9.158, 18.542], [0.35, 10.455, 22.17], [3.85, 5.203, 22.165], [9.333, 0.911, 19.1], [2.411, 9.466, 17.406], [5.201, 7.747, 19.736], [3.518, 1.017, 15.997], [5.597, 6.202, 18.527], [10.404, 3.931, 16.004], [10.692, 2.549, 19.622], [5.6, 7.79, 23.267], [2.1, 2.541, 23.269], [0.349, 9.086, 23.645], [7.04, 2.545, 17.071], [0.748, 7.824, 19.336], [7.365, 4.908, 20.056], [9.1, 1.065, 21.879], [2.199, 3.342, 19.681], [5.598, 9.038, 21.682], [5.606, 0.766, 19.348], [7.632, 4.997, 16.323], [5.6, 6.315, 21.877], [4.106, 2.528, 14.948], [7.347, 9.087, 23.642], [1.889, 4.551, 18.009], [7.35, 3.838, 23.643], [10.15, 10.576, 17.536], [0.347, 3.837, 23.64], [0.349, 5.205, 22.167], [9.1, 7.79, 23.27], [9.1, 6.317, 21.88], [0.43, 10.433, 20.034], [5.805, 5.63, 16.482], [6.52, 2.506, 19.23], [8.749, 2.857, 18.12], [1.783, 1.702, 12.4], [2.245, 9.477, 12.189], [2.366, 4.465, 15.204], [3.04, 7.673, 15.278], [0.841, 6.255, 18.655], [2.433, 0.216, 14.547], [4.917, 7.036, 11.896], [9.485, 6.037, 11.924], [5.807, 7.677, 16.101], [0.418, 8.995, 15.359], [1.719, 8.318, 16.245], [9.762, 10.2, 15.88], [8.195, 9.43, 15.734], [1.556, 3.666, 16.494], [4.619, 8.267, 14.902], [9.826, 4.103, 10.101], [10.042, 7.203, 13.103], [8.804, 2.031, 13.882], [7.899, 8.74, 11.746], [3.944, 2.431, 19.497], [4.915, 9.942, 15.348], [3.872, 10.3, 20.043]]}, "run_times": ["melt and quench of 2 cells with the learned potential PET-MAD, 64 runs (168 atoms): 2,478 to 6,967 s each on 4 vCPUs (AMD EPYC, Intel Xeon).", "r²SCAN relaxation, 127 runs (168 atoms): 91 to 1,007 s each on 16 vCPUs (AMD EPYC, Intel Xeon).", "HSE06 single point, 4 runs (168 atoms): 656 to 1,028 s each on 16 vCPUs (AMD EPYC, Intel Xeon)."]}